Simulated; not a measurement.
{"formula": "TaRhPd", "space_group": "I4mm", "property": "Bader charges", "method": {"name": "r²SCAN, with Bader's analysis of the density", "program": "our DFT code", "known_error": "In our tests on over 100 crystals, our DFT code's and VASP's mean charges of an element differed by 0.01 e in the median, and by about 0.3 e at most, in perchlorates, where our DFT code's match a calculation with all the electrons."}, "notes": ["A Bader charge is not an oxidation state: in a salt it's usually smaller, and in an alloy it also counts how the atoms share the space.", "Our own script averages the atoms' charges, and gives any maximum of the density on a bond between two like atoms of a non-metal or metalloid to those atoms.", "Electrons between the atoms, as in an electride, count as an atom's unless the density has a maximum there.", "The values leave out spin–orbit coupling."], "structure": {"cell": {"a": 3.281, "c": 8.674}, "sites": [["Ta", "2a", 0, 0, 0], ["Rh", "2a", 0, 0, 0.352], ["Pd", "2a", 0, 0, 0.6683]], "relaxed_in": "r²SCAN", "starting_structure": "a calculated one from the Alexandria database"}, "values": {"mean_charges_e": {"Ta": 1.54, "Rh": -0.82, "Pd": -0.72}, "mean_basin_volumes_Å3": {"Ta": 12.8, "Rh": 17.0, "Pd": 16.8}}, "ground_state": {"method": "r²SCAN", "program": "our DFT code", "energy_above_hull_meV_per_atom": 57, "magnetic_order": "none"}, "run_times": {"this_property": ["Our DFT code, r²SCAN single point with Bader charges (3 atoms, 4,608 k-points): 37 s on 4 vCPUs (Intel Xeon)."]}}